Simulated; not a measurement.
{"step": "Mo((CH3)3CN)2(N(CH3)2)2* → Mo((CH3)3CN)2(N(CH3)2)* + N(CH3)2*", "covered_by": "CO*, 8 in the cell, or 4.6 a nm²", "face": "Mo(110)", "about": "Part of a network of reactions for the thermal atomic layer deposition of Mo on itself. The slab was cut from the crystal at rev-vdW-DF2's lattice (a = 3.149 Å), and is 6.7 Å thick, with its lowest 50% of atoms held. In rev-vdW-DF2's tests of this slab with Cl, CO and an adatom, a finer k-mesh than the energies' moved an energy of adsorption by up to 0.03 eV (1.5%), a wider cell (where the site was the same) by 0.02 eV (0.8%), and more held layers by 0.02 eV (0.9%), where the percentages are of those energies' mean size. ", "method": "Plane-wave PAW DFT in our DFT code. rev-vdW-DF2 made the structures and vibrations, from starts that learned potentials proposed, and r²SCAN+rVV10, optB88-vdW and RPBE are single points on those structures. optB88-vdW is close kin to rev-vdW-DF2, so their agreement shows little. RPBE has no dispersion, so it binds large fragments too weakly, to the slab and to each other. A star marks what is adsorbed. Energies are electronic, with no zero-point energy unless they say so. PET-MAD ran with D3 dispersion. The slab is Mo100, with its lowest 50 atoms held, in a cell of 1.75 nm² by 25 Å, with a dipole correction. Its k-mesh is 2×2 shifted for structures and 3×3 for energies, which are extrapolated from a Gaussian smearing of 0.2 eV. Each energy had a search for lower electronic states. rev-vdW-DF2's also tested for a magnet, and the other methods have spin only where it found one. In a bond or a structure the slab's atoms are marked (s) and the layer's (l), and z is from the slab's highest atom under the layer alone. Atoms count as bonded within 1.22 times the sum of their covalent radii plus 0.1 Å, and hollows of different stacking aren't told apart. Wavenumbers are with the slab held still, so by the reduced mass the stretch of a bond to one of its atoms is too low, by up to about half where that atom is much the lighter. The layer is held still too, so the stretch of a heavy atom's bond to one of its light atoms can be several times too low. The layer's copies are spectators, and whatever the equation names is added to them. Every structure has that same count, which stay whole on the slab but are arranged anew, and its energy is taken against the layer alone, as its own search arranged it, which needn't be the lowest way. What is added can squeeze the spectators into the rest of a small cell, which can cost more than on a wide face at this coverage. Only a metal atom that is added, bare or in a complex, may bond to spectators, and not if one of its ligands is their like. Any other bond to one counts as another species, and so as another step. Whether such a layer would form, or last at a process's temperature, isn't tested here. Each reactant and product is at its lowest found, in a cell of its own with the whole layer. But Mo((CH3)3CN)2(N(CH3)2)2* was sought by landing the free molecule, so a lower form may lie behind a barrier. A path may pass through such a form, and the values still count from the given one.", "the_layer_alone_in_rev-vdW-DF2": {"copies_by_their_bonds": {"C to 3 Mo; O to 1 Mo": 5, "C to 3 Mo; O to 2 Mo": 2, "C to 2 Mo": 1}}, "search": "The learned potential PET-MAD began 18 scans and 40 guesses with the bonds half made, tried tops in 64 further arrangements of the spectators, and refined the lowest. DFT tried 3 of its lowest paths, and a lower one may exist. Moves between sites, of the spectators too, are taken to be faster than the step.", "known_errors": ["Against 15 barriers of small molecules on Ru, Rh, Ir and NiAl, derived from measurements (three are those of functionals that match molecular beams, one of them RPBE), the mean absolute error was 0.41 eV (46% of the mean size) in rev-vdW-DF2, 0.50 (55%) in r²SCAN+rVV10, 0.35 (39%) in optB88-vdW and 0.16 (18%) in RPBE. On average rev-vdW-DF2 put the 7 from the gas 0.56 eV (77%) too low, the 5 splittings on the surface 0.29 eV (31%) too low and the 3 recombinations 0.28 eV (22%) too high. In rev-vdW-DF2, 29 differences between them of over 0.2 eV (0.87 on average) were 58% off, and 86% had the right sign. So rev-vdW-DF2 missed our pass mark (0.2 eV and 25%, with differences under 50% off and 85% right in sign). RPBE met it. Trends between faces are barely tested. No measured case had a halogen, a precursor or a large ligand, or was on Mo or a silicide.", "In all 26 whole reactions that were checked against tabulated enthalpies (of metal halides, carbonyls and RuO₄), all four methods put the way from the gaseous precursor to the film too far uphill, by a mean 1.6 to 1.9 eV a molecule (47% to 57% of the mean size). Their spread doesn't show this error, and how it's shared among the steps is unknown.", "That check is of clean faces. Among spectators only two values were checked, water's binding among O on Ru and CO's barrier to burning among O on Rh (with 0.44 of a layer, against the measured 0.5), and the mean absolute error was 0.18 eV (20% of the mean size) in rev-vdW-DF2, 0.33 (37%) in r²SCAN+rVV10, 0.18 (21%) in optB88-vdW and 0.27 (30%) in RPBE. These are too few for a pass.", "A lower arrangement may exist. A fragment that is no step's reactant has seldom had such a start.", "Of 161 random states and tops on covered faces, a search twice as long from another seed found one lower by over 0.1 eV for 29 (18%), by 1.12 eV at most, and only a higher one for 25. It found one for 1 of the 2 that had none.", "In 14 random cases with no spin in the narrower cells, VASP's r²SCAN+rVV10 gave the saddles' heights over their two ends within 0.008 eV of this program's on average (1.0% of their mean size), and 0.04 eV at worst."], "outcome": "The top is a saddle that was converged on DFT's forces, with a negative curvature along its mode. DFT relaxations from its two sides gave the structures before and after it. Those could stop at 0.05 eV/Å, so either may be a shelf and no true minimum.", "top_above_the_reactants_eV": {"covered": {"rev-vdW-DF2": 0.68, "r²SCAN+rVV10": 0.73, "optB88-vdW": 0.65, "RPBE": 0.58, "range": "0.15 eV, 23% of their mean size (0.08 eV without RPBE)"}, "clean": {"rev-vdW-DF2": 0.71, "r²SCAN+rVV10": 0.74, "optB88-vdW": 0.68, "RPBE": 0.64}}, "top_above_the_free_molecule_eV": {"covered": {"rev-vdW-DF2": -4.02, "r²SCAN+rVV10": -4.37, "optB88-vdW": -4.35, "RPBE": 0.44, "range": "4.81 eV, 146% of their mean size (0.35 eV without RPBE)", "signs": "differ, but only by RPBE's"}, "clean": {"rev-vdW-DF2": -3.97, "r²SCAN+rVV10": -4.54, "optB88-vdW": -4.01, "RPBE": 0.21}}, "rise_of_the_top_from_the_clean_face_eV": {"rev-vdW-DF2": -0.05, "r²SCAN+rVV10": 0.17, "optB88-vdW": -0.34, "RPBE": 0.23, "range": "0.57 eV, 289% of their mean size (0.51 eV without RPBE)", "signs": "differ"}, "rates": {"about": "By transition-state theory, at kT/h over the highest in free energy of the top and the two sides, with no tunnelling, diffusion or count of equivalent paths. Where two fragments meet, a constant is per site, and is to be multiplied by both coverages. The adsorbate's atoms vibrate harmonically on a rigid slab, with imaginary modes and those under 50 cm⁻¹ raised to that, which understates the entropy of what is loosely bound. They leave out the layer's own vibrations and the entropy of its arrangements. The products apart have no energy here, so no rise to them is counted.", "°C": [200, 300, 400], "forward": {"rev-vdW-DF2_zero_point_change_to_the_top_eV": -0.03, "rev-vdW-DF2_prefactor_over_the_top_at_300_°C_per_s": "7.0e+12", "log10_rate_constant_per_s": {"rev-vdW-DF2": [5.8, 7.1, 8.0], "r²SCAN+rVV10": [5.3, 6.6, 7.6], "optB88-vdW": [6.1, 7.3, 8.2], "RPBE": [6.9, 7.9, 8.7], "range": [1.6, 1.3, 1.1], "range_without_RPBE": [0.8, 0.7, 0.6]}}, "from_the_gas": {"about": "Of an ideal gas that is trapped at every collision, and then either leaves or takes this step, on 15 sites a nm². It assumes a free way to where the path begins, which may be a ready hole in the layer, so the real chance may be orders of magnitude lower.", "collisions_per_site_and_s_at_10_Pa": [4500.0, 4100.0, 3700.0], "log10_chance_per_collision_if_the_way_in_is_free": {"rev-vdW-DF2": [0.0, 0.0, 0.0], "r²SCAN+rVV10": [0.0, 0.0, 0.0], "optB88-vdW": [0.0, 0.0, 0.0], "RPBE": [-16.4, -15.5, -14.9], "range": [16.4, 15.5, 14.9], "range_without_RPBE": [0.0, 0.0, 0.0]}}}, "in_rev-vdW-DF2": {"apart": {"Mo((CH3)3CN)2(N(CH3)2)2*": "Mo to 4 Mo; N to 1 Mo (×4)"}, "along_the_path": {"before": {"eV_against_the_top_on_the_structures_mesh": -0.66, "parting_Mo1–N34_Å": 2.18, "bonded": "Mo to 4 Mo; N to 1 Mo (×4)"}, "top": {"eV_against_the_top_on_the_structures_mesh": 0.0, "parting_Mo1–N34_Å": 2.7, "bonded": "Mo to 4 Mo; N to 1 Mo (×3); N to 2 Mo"}, "after": {"eV_against_the_top_on_the_structures_mesh": -0.19, "parting_Mo1–N34_Å": 3.3, "bonded": "Mo to 4 Mo; N to 1 Mo (×3); H to 1 Mo (×2); N to 2 Mo"}}, "at_the_top": {"bonds_to_the_slab_Å": {"Mo1–Mo(s)": [2.63, 2.68, 2.79, 2.84], "N15–Mo(s)": [1.98], "N29–Mo(s)": [1.99], "N34–Mo(s)": [2.24, 2.61], "N43–Mo(s)": [2.18]}, "own_bonds_Å": {"C2–C6": 1.54, "C6–C7": 1.54, "C6–C11": 1.54, "Mo1–N15": 2.06, "C6–N15": 1.49, "C16–C20": 1.55, "C20–C21": 1.54, "C20–C25": 1.54, "Mo1–N29": 2.05, "C20–N29": 1.5, "C30–N34": 1.47, "N34–C35": 1.47, "Mo1–N43": 2.16, "C39–N43": 1.47, "N43–C44": 1.47}, "bader_charge_e": -1.3, "bader_charges_e": {"Mo1": 1.11, "C2": 0.03, "C6": 0.34, "C7": 0.02, "C11": 0.03, "N15": -1.12, "C16": 0.03, "C20": 0.33, "C21": 0.02, "C25": 0.01, "N29": -1.11, "C30": 0.29, "N34": -1.11, "C35": 0.29, "C39": 0.28, "N43": -1.09, "C44": 0.27}, "work_function_eV": {"the_layer_alone": 5.67, "with_it": 4.43}, "wavenumbers_cm-1": "221i 71 77 85 91 101 106 111 131 137 152 181 186 189 196 198 203 205 218 231 237 244 249 252 255 259 270 276 283 290 296 306 323 330 344 349 364 369 407 411 442 481 493 498 512 525 530 536 550 765 771 875 882 884 886 890 892 902 919 925 927 974 991 995 996 997 1006 1049 1065 1093 1101 1102 1110 1124 1131 1167 1168 1170 1177 1182 1188 1305 1319 1327 1336 1339 1352 1353 1358 1364 1373 1384 1389 1391 1392 1404 1407 1414 1416 1421 1429 1432 1435 1437 1438 1442 1449 1461 1472 1475 1485 2777 2779 2785 2808 2844 2860 2893 2909 2910 2916 2921 2929 2931 2937 2955 2957 2982 2982 2999 3001 3002 3004 3006 3008 3010 3016 3060 3066 3080 3083", "to_the_nearest_spectators_Å": ["H37–O(l) 2.34", "H47–C(l) 2.59", "H24–C(l) 2.60"], "structure_Å": "Mo1 0.00 0.00 2.03; C2 -2.49 3.36 3.19; H3 -3.12 3.78 3.98; H4 -2.99 3.65 2.24; H5 -1.52 3.87 3.24; C6 -2.42 1.83 3.30; C7 -1.79 1.43 4.65; H8 -1.74 0.33 4.74; H9 -2.38 1.81 5.49; H10 -0.77 1.83 4.75; C11 -3.89 1.37 3.29; H12 -4.03 0.31 3.55; H13 -4.33 1.56 2.29; H14 -4.49 1.96 4.00; N15 -1.65 1.23 2.19; C16 3.84 -1.04 3.54; H17 3.95 0.00 3.85; H18 4.30 -1.15 2.54; H19 4.45 -1.65 4.22; C20 2.39 -1.56 3.51; C21 2.51 -3.09 3.65; H22 1.54 -3.61 3.66; H23 3.02 -3.31 4.60; H24 3.12 -3.50 2.84; C25 1.60 -1.01 4.71; H26 2.11 -1.24 5.66; H27 0.59 -1.46 4.77; H28 1.49 0.09 4.66; N29 1.68 -1.15 2.26; C30 0.86 3.21 2.58; H31 0.49 2.78 3.53; H32 -0.05 3.56 2.05; H33 1.50 4.07 2.82; N34 1.58 2.18 1.80; C35 2.78 1.81 2.58; H36 2.49 1.39 3.56; H37 3.44 2.67 2.77; H38 3.36 1.00 2.08; C39 -0.75 -3.01 2.67; H40 0.25 -3.24 2.25; H41 -1.45 -3.83 2.45; H42 -0.64 -2.98 3.77; N43 -1.26 -1.75 2.13; C44 -2.64 -1.63 2.61; H45 -2.68 -1.43 3.70; H46 -3.16 -0.78 2.12; H47 -3.19 -2.57 2.45; Mo(s) -1.78 1.15 0.21; Mo(s) -0.96 -1.45 -0.01; Mo(s) 0.93 1.22 -0.11; Mo(s) 1.79 -1.34 0.28; Mo(s) 2.69 3.67 -0.04; O(l) 3.75 4.98 2.65; C(l) -4.55 -4.64 1.69; C(l) 2.19 -5.36 1.28"}}, "doubts": ["The barrier to getting through the layer from the gas has no estimate here, and may be what limits this step."], "run_times": ["a search for a fragment's layers with the learned potential PET-MAD (166 atoms): 9,360 s on 16 vCPUs (AMD EPYC).", "anneals by molecular dynamics, and relaxations with a learned potential, and not DFT (116 atoms): 78 s on one shared H100.", "relaxations with a learned potential, and not DFT (116 atoms): 2 s on one shared H100.", "rev-vdW-DF2 relaxation of a slab in our DFT code, 4 runs (116 atoms): 185 to 273 s each on 16 vCPUs (AMD EPYC, Intel Xeon).", "rev-vdW-DF2 single point on a slab in our DFT code, with a search for lower electronic states, 3 runs (116 atoms): 101 to 1,274 s each on 16 vCPUs (AMD EPYC, Intel Xeon).", "a search for a fragment's poses with the learned potential PET-MAD (147 atoms): 1,526 s on 16 vCPUs (AMD EPYC).", "a search for a step's saddles with the learned potential PET-MAD, 2 runs (147 to 163 atoms): 1,237 to 3,983 s each on 16 vCPUs (AMD EPYC).", "a search for a fragment's poses among spectators with the learned potential PET-MAD (163 atoms): 2,285 s on 16 vCPUs (AMD EPYC).", "rev-vdW-DF2 search for a saddle and its ends in our DFT code, with the learned potential PET-MAD choosing the steps (163 atoms): 2,316 s on 16 vCPUs (AMD EPYC).", "r²SCAN+rVV10 single point on a slab in our DFT code, with a search for lower electronic states, 2 runs (116 to 163 atoms): 393 to 425 s each on 16 vCPUs (AMD EPYC, Intel Xeon).", "optB88-vdW single point on a slab in our DFT code, with a search for lower electronic states, 2 runs (116 to 163 atoms): 117 to 186 s each on 16 vCPUs (AMD EPYC, Intel Xeon).", "RPBE single point on a slab in our DFT code, with a search for lower electronic states, 2 runs (116 to 163 atoms): 134 to 163 s each on 16 vCPUs (Intel Xeon).", "a run of our DFT code that needed more memory (163 atoms): 314 s on 16 vCPUs (AMD EPYC).", "rev-vdW-DF2 single point on a slab in our DFT code, with a search for lower electronic states (163 atoms): 420 s on 32 vCPUs (AMD EPYC).", "rev-vdW-DF2 force constants of an adsorbate by finite differences in our DFT code, 8 runs (163 atoms): 1,112 to 2,884 s each on 16 vCPUs (AMD EPYC, Intel Xeon)."]}